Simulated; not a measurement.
{"formula": "La2Ni9Sb", "space_group": "Cmmm", "property": "Bader charges", "method": {"name": "r²SCAN, with Bader's analysis of the density", "program": "our DFT code", "known_error": "In our tests on over 100 crystals, our DFT code's and VASP's mean charges of an element differed by 0.01 e in the median, and by about 0.3 e at most, in perchlorates, where our DFT code's match a calculation with all the electrons."}, "notes": ["A Bader charge is not an oxidation state: in a salt it's usually smaller, and in an alloy it also counts how the atoms share the space.", "Our own script averages the atoms' charges, and gives any maximum of the density on a bond between two like atoms of a non-metal or metalloid to those atoms.", "Electrons between the atoms, as in an electride, count as an atom's unless the density has a maximum there.", "The values leave out spin–orbit coupling."], "caution": "The crystal's structure or ground state is in some doubt; see the notes after the results.", "structure": {"cell": {"a": 5.05, "b": 8.715, "c": 8.091}, "sites": [["La", "4k", 0, 0, 0.2308], ["Ni", "2b", 0.5, 0, 0], ["Ni", "4e", 0.25, 0.25, 0], ["Ni", "4f", 0.25, 0.25, 0.5], ["Ni", "8n", 0, 0.3242, 0.2418], ["Sb", "2c", 0.5, 0, 0.5]], "relaxed_in": "r²SCAN", "starting_structure": "a calculated one, made by putting other elements into a structure from the Materials Project or the Crystallography Open Database and relaxing it with the learned potential PET-OMat"}, "values": {"mean_charges_e": {"La": 1.44, "Ni": -0.3, "Sb": -0.18}, "mean_basin_volumes_Å3": {"La": 19.5, "Ni": 13.2, "Sb": 20.3}}, "ground_state": {"method": "r²SCAN", "program": "our DFT code", "energy_above_hull_meV_per_atom": 70, "magnetic_order": "ferromagnetic", "kind_of_order_is_decided_in_this_method": false}, "notes_on_the_results": {"notes": ["The remaining notes are on the crystal's structure and ground state.", "The magnetic order is undecided, since the lowest states are too close to rank with confidence. DFT often gives a metal weak moments that the real one lacks, so this one's may not be real."]}, "run_times": {"this_property": ["Our DFT code, r²SCAN single point with Bader charges (12 atoms, 480 k-points, spin-polarised): 2.0 min on 16 vCPUs (Intel Xeon)."]}}